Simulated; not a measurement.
{"formula": "TlP3O9", "space_group": "Cc", "property": "electric field gradients and quadrupole couplings", "method": {"name": "r²SCAN", "program": "dft", "known_error": "In our tests on 74 crystals, 83 quadrupole couplings of various elements lay typically 10% from the measured ones, and within 25% four times in five, though small ones can be far off."}, "notes": ["The gradients are for atoms at rest. Vzz is the tensor's principal value of largest size. A coupling is the size of eQVzz/h, for the isotope's tabulated quadrupole moment Q (Stone, IAEA, INDC(NDS)-0833, 2021). A site's number counts its element's sites in the structure's order.", "Spin–orbit coupling is left out, which can move the gradients at and beside Tl. In our tests it moved some heavy elements' by next to nothing, and Bi's in Bi₂Se₃ by over half.", "We haven't compared a gradient at Tl with measurement, so the known error doesn't cover it.", "The remaining notes are on the crystal's structure and ground state.", "The gap in r²SCAN is typically 20 to 30% too narrow, by our tests."], "caution": "Some of these results are doubtful; see the notes after them.", "values": {"sites": {"Tl": {"Vzz_1e21_V_per_m2": 7.83, "asymmetry": 0.84}, "P1": {"Vzz_1e21_V_per_m2": -6.55, "asymmetry": 0.6}, "P2": {"Vzz_1e21_V_per_m2": -6.91, "asymmetry": 0.73}, "P3": {"Vzz_1e21_V_per_m2": -6.53, "asymmetry": 0.55}, "O1": {"Vzz_1e21_V_per_m2": 10.8, "asymmetry": 0.19, "Vzz_axis": "towards a neighbouring P", "isotope": "17O", "quadrupole_coupling_size_MHz": 6.66, "highest_NQR_line_MHz": 1.98}, "O2": {"Vzz_1e21_V_per_m2": 10.4, "asymmetry": 0.56, "Vzz_axis": "at 16° to its shortest bond (to P)", "isotope": "17O", "quadrupole_coupling_size_MHz": 6.47, "highest_NQR_line_MHz": 1.84}, "O3": {"Vzz_1e21_V_per_m2": 10.0, "asymmetry": 0.36, "Vzz_axis": "at 16° to its shortest bond (to P)", "isotope": "17O", "quadrupole_coupling_size_MHz": 6.21, "highest_NQR_line_MHz": 1.82}, "O4": {"Vzz_1e21_V_per_m2": 14.7, "asymmetry": 0.34, "Vzz_axis": "at 19° to its shortest bond (to P)", "isotope": "17O", "quadrupole_coupling_size_MHz": 9.11, "highest_NQR_line_MHz": 2.67}, "O5": {"Vzz_1e21_V_per_m2": 13.9, "asymmetry": 0.41, "Vzz_axis": "at 25° to its shortest bond (to P)", "isotope": "17O", "quadrupole_coupling_size_MHz": 8.6, "highest_NQR_line_MHz": 2.5}, "O6": {"Vzz_1e21_V_per_m2": 14.4, "asymmetry": 0.31, "Vzz_axis": "at 20° to its shortest bond (to P)", "isotope": "17O", "quadrupole_coupling_size_MHz": 8.92, "highest_NQR_line_MHz": 2.63}, "O7": {"Vzz_1e21_V_per_m2": 9.84, "asymmetry": 0.37, "Vzz_axis": "towards a neighbouring P", "isotope": "17O", "quadrupole_coupling_size_MHz": 6.09, "highest_NQR_line_MHz": 1.78}, "O8": {"Vzz_1e21_V_per_m2": 9.78, "asymmetry": 0.33, "Vzz_axis": "at 16° to its shortest bond (to P)", "isotope": "17O", "quadrupole_coupling_size_MHz": 6.06, "highest_NQR_line_MHz": 1.78}, "O9": {"Vzz_1e21_V_per_m2": 10.0, "asymmetry": 0.3, "Vzz_axis": "at 13° to its shortest bond (to P)", "isotope": "17O", "quadrupole_coupling_size_MHz": 6.21, "highest_NQR_line_MHz": 1.83}}}, "structure": {"cell": {"a": 13.794, "b": 6.709, "c": 9.791, "beta": 128.6}, "sites": [["Tl", "4a", 0, 0.233, 0], ["P", "4a", 0.1452, 0.4171, 0.8264], ["P", "4a", 0.2529, 0.0808, 0.7701], ["P", "4a", 0.351, 0.3949, 0.6677], ["O", "4a", 0.0479, 0.3385, 0.8343], ["O", "4a", 0.1012, 0.4982, 0.155], ["O", "4a", 0.1266, 0.0325, 0.605], ["O", "4a", 0.2268, 0.4183, 0.4721], ["O", "4a", 0.2445, 0.2479, 0.8797], ["O", "4a", 0.3304, 0.184, 0.7189], ["O", "4a", 0.3299, 0.0817, 0.3954], ["O", "4a", 0.3529, 0.4462, 0.2764], ["O", "4a", 0.4622, 0.3803, 0.6757]], "relaxed_in": "r²SCAN", "starting_structure": "a guess, made by putting other elements into another crystal's structure, and relaxing or resizing it with learned potentials"}, "ground_state": {"method": "r²SCAN", "program": "dft", "energy_above_hull_meV_per_atom": 0, "magnetic_order": "none"}, "notes_on_the_results": {"notes": ["By Löwdin's projections, O4's p orbital along the axis of Vzz holds 1.47 electrons, and the two across it 1.82 each on average; O5's p orbital along the axis of Vzz holds 1.47 electrons, and the two across it 1.81 each on average; O6's p orbital along the axis of Vzz holds 1.47 electrons, and the two across it 1.81 each on average. These counts move charge from anions to cations, so they compare only between sites with like neighbours, and to about 0.03 electron. In our tests such counts followed large changes of a gradient, but not always those of about 10%.", "Where the asymmetry is near 1, Vzz's sign and axis say little."]}, "run_times": {"this_property": ["r²SCAN single point with electric field gradients (26 atoms, 120 k-points): 19 s on 16 vCPUs (Intel Xeon).", "r²SCAN single point (26 atoms, 120 k-points): 21 s on 16 vCPUs (Intel Xeon).", "Together these used 11 vCPU-minutes."]}}